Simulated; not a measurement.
{"formula": "InSbSe", "space_group": "Cm", "property": "one free layer's structure and bands, and the energy to peel it off the crystal", "method": {"name": "r²SCAN+rVV10", "program": "dft", "known_error": "In our tests its exfoliation energies lay within the wide scatter of measurements for three crystals and 35% under the one measurement for a fourth, the gaps of 11 monolayers were on average a fifth narrower than tunnelling spectra give on a substrate (which itself narrows them), and the ionisation energies of three dichalcogenides were within 0.15 eV of the usual values on a substrate, so that with the narrow gaps their affinities came out 0.4 to 0.6 eV too large, while wide-gap BN's ionisation energy was 1.5 eV too small."}, "notes": ["A layer's two faces differ, and the crystal's layers all point one way, so the free layer's energy includes that of the field across it, which the crystal lacks.", "Here k is in the reciprocal vectors of the layer's cell.", "The layer is polar, so its ionisation energies and affinities are for its lower face and then its upper one, by the heights in its structure.", "The layer's values leave out spin–orbit coupling, which can narrow a gap by several tenths of an eV, and move its edges, where they have Sb states.", "The layer was relaxed with about 14 Å of vacuum between its images, keeping its symmetry, and wasn't tested for distortions or unstable vibrations. Its cell is converged to about 0.3% by its stress, with any steps made between relaxations in fixed cells.", "The space group and the ground state are the bulk crystal's, as are the sizes of the errors in the later notes, though their warnings about the method hold for the layer too.", "The remaining notes are on the crystal's structure and ground state.", "Without spin–orbit coupling, a narrow gap in r²SCAN+rVV10 of a compound of Sb, Te, Hg or Tl can be too wide as well as too narrow."], "caution": "Some of these results are doubtful; see the notes after them.", "structure": {"free_layer": {"layer_group_in_its_standard_setting": "cm11", "cell": {"a": 4.07, "b": 6.66, "gamma": 107.79}, "columns": ["element", "x", "y", "height_Å"], "atoms": [["In", 0.3167, 0.6334, -1.466], ["In", 0.001, 0.002, 1.065], ["Sb", 0.2278, 0.4556, 1.256], ["Sb", 0.8221, 0.6443, 2.809], ["Se", 0.7664, 0.5328, -2.809], ["Se", 0.5151, 0.0302, -0.621]], "relaxed_in": "r²SCAN+rVV10"}, "bulk_crystal": {"cell": {"a": 12.872, "b": 4.129, "c": 7.381, "beta": 115.65}, "sites": [["In", "2a", 0, 0, 0], ["In", "2a", 0.2273, 0, 0.6477], ["Sb", "2a", 0.2315, 0, 0.0343], ["Sb", "2a", 0.8854, 0, 0.2563], ["Se", "2a", 0.4497, 0, 0.7414], ["Se", "2a", 0.6363, 0, 0.4209]], "relaxed_in": "r²SCAN+rVV10", "starting_structure": "a calculated one from the Alexandria database"}}, "values": {"exfoliation_energy_meV_per_Å2": 37.4, "exfoliation_energy_meV_per_atom": 165, "layer_band_gap_eV": 1.47, "layer_gap_is_direct": null, "layer_least_direct_gap_eV": 1.5, "layer_least_direct_gap_at": "a point near k = (0.41, −0.2)", "layer_ionisation_energy_eV": [6.54, 4.74], "layer_electron_affinity_eV": [5.07, 3.27], "layer_step_in_vacuum_level_eV": 1.8, "layer_magnetic_order": "none", "layer_thickness_between_outermost_nuclei_Å": 5.62, "layer_strain_when_freed_percent": {"least": -1.5, "greatest": -1.4}, "layer_spacing_in_the_crystal_Å": 6.65, "shortest_contact_between_layers_Å": 3.5}, "ground_state": {"method": "r²SCAN+rVV10", "program": "dft", "energy_above_hull_meV_per_atom": 31, "magnetic_order": "none"}, "notes_on_the_results": {"notes": ["The layer's gap comes out indirect, with its valence top at k = (0.5, 0) and its conduction bottom at a point near k = (0.4, −0.2), but by under 0.1 eV, too little for the method to settle.", "The layer's gap in HSE06 isn't given, since that is set up only for a layer with a gap of its own whose two faces' vacuum levels differ by under 0.5 eV.", "In the DFT code's r²SCAN+rVV10, with no dipole correction, the layer's gap is 1.43 eV with spin–orbit coupling and 1.52 eV without. Without the dipole correction, the field of the layer's images can move both these results, so neither can be set against the 1.47 eV that it has with that correction.", "The gap with spin–orbit coupling isn't given as a value, since its run lacks a dipole correction.", "The shortest contact between the crystal's layers is In–Se, which may be partly a chemical bond, unlike those in the van der Waals crystals of our tests."]}, "run_times": {"this_property": ["r²SCAN+rVV10 single point, 7 runs (6 atoms, 384 k-points): 10 to 18 s each on 16 vCPUs (AMD EPYC), summing to 91 s.", "r²SCAN+rVV10 single point, 3 runs (6 atoms, cell with vacuum): from 13 s (15 k-points) to 21 s (64 k-points) on 4 vCPUs (AMD EPYC), summing to 51 s.", "r²SCAN+rVV10 relaxation in a fixed cell, 4 runs (6 atoms, 64 k-points, cell with vacuum): from 12 s (7 steps) to 19 s (5 steps) on 16 vCPUs (AMD EPYC), summing to 65 s.", "r²SCAN+rVV10 single point with band energies, 4 runs (6 atoms, cell with vacuum): from 12 s (24 k-points, bands at 48 k-points) to 17 s (36 k-points, bands at 48 k-points) on 16 vCPUs (AMD EPYC), summing to 60 s.", "r²SCAN+rVV10 single point with band energies (6 atoms, 24 k-points, bands at 17 k-points, cell with vacuum): 22 s on 4 vCPUs (AMD EPYC).", "r²SCAN+rVV10+SOC single point with band energies (6 atoms, 15 k-points, bands at 13 k-points, cell with vacuum): 16 s on 16 vCPUs (AMD EPYC).", "Together these used 67 vCPU-minutes."]}}